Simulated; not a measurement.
{"formula": "HfSe2S", "space_group": "P2_1/m", "property": "band gap", "method": {"name": "HSE06, without phonons or spin–orbit coupling, but for the values that name the coupling", "program": "dft", "known_error": "In our tests on 150 semiconductors to which it gave 1 to 4 eV, HSE06 missed the measured gap by 0.3 eV on average, and was up to about 1 eV too narrow in ionic ones."}, "notes": ["The change that spin–orbit coupling makes to the gap is from HSE06 made self-consistent with it.", "Coordinates of k are in the reciprocal axes of the conventional cell."], "structure": {"cell": {"a": 5.252, "b": 3.671, "c": 9.333, "beta": 97.67}, "sites": [["Hf", "2e", 0.2165, 0.25, 0.3534], ["Se", "2e", 0.0535, 0.25, 0.8219], ["Se", "2e", 0.6078, 0.25, 0.8287], ["S", "2e", 0.7377, 0.25, 0.4511]], "relaxed_in": "r²SCAN+rVV10", "starting_structure": "a calculated one from the Open Quantum Materials Database"}, "values": {"band_gap_eV": 1.07, "gap_type": "indirect", "valence_top_at": "Γ", "conduction_bottom_at": "zone-boundary point k = (0.5, 0, 0)", "least_direct_gap_eV": 1.28, "least_direct_gap_at": "zone-boundary point k = (0.5, 0, 0)", "band_gap_with_spin_orbit_eV": 1.03, "least_direct_gap_with_spin_orbit_eV": 1.22}, "ground_state": {"method": "r²SCAN+rVV10", "program": "dft", "energy_above_hull_meV_per_atom": 0, "band_gap_eV": 0.59, "band_gap_with_spin_orbit_eV": 0.57, "magnetic_order": "none"}, "run_times": {"this_property": ["HSE06 single point with band energies, 2 runs (8 atoms): 13 s (30 k-points, bands at 1 k-point) and 30 s (80 k-points, bands at 4 k-points) on 16 vCPUs.", "HSE06+SOC single point with band energies (8 atoms, 30 k-points, bands at 1 k-point): 2.4 min on 16 vCPUs (Intel Xeon).", "Together these used 50 vCPU-minutes."]}}